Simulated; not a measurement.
{"formula": "Ag2InSn", "space_group": "Amm2", "property": "relaxed structure and formation energy", "method": {"name": "r²SCAN", "program": "dft", "known_error": "On alloys and other crystals with few anions or none in our tests, it missed measured formation enthalpies by 0.05 eV per atom and volumes by 1.5% on average. Its competing phases and elements may have used any of our builds. Put on one zero, their energies agreed within 0.13 meV per atom in nine of ten, but about one magnetic run in fifty ended in another state."}, "notes": ["A learned potential took the relaxation's first steps, and DFT finished it. No distortion of lower symmetry was looked for, except any that an order of spins or orbitals brings, so the crystal may be unstable against one.", "The values with spin–orbit coupling rest on a further run, with no atom moved. All the others leave it out.", "The hull is built from a list of measured and predicted phases of these elements, in the same method. Most of those were relaxed by a learned potential and then loosely by DFT, which in a few left the potential's cell as it was.", "In our tests the cohesive energies of 22 transition metals missed by 0.4 eV per atom on average, and a compound carries its elements' errors in proportion.", "The states at the Fermi level are averaged over about 0.1 eV.", "A label such as Ag1 counts that element's sites, in the structure's order.", "The formation energy is relative to fcc Ag, tetragonal In and grey Sn.", "Our list of phases has no other structure of this formula, so none was compared.", "r²SCAN puts grey tin, the reference for Sn, about 0.1 eV per atom too far below white tin, the metal (against the real difference in Mehl et al., arXiv:2010.07168). So a metal's formation energy can be about 0.1 eV too high for each Sn atom, as our fit to measured intermetallics also finds, with a wide scatter. That changes its energy above the hull only where elemental Sn is a competing phase."], "values": {"formation_energy_eV_per_atom": 0.051, "energy_above_hull_meV_per_atom": 94, "cohesive_energy_eV_per_atom": 2.8, "band_gap_eV": 0.0, "states_at_fermi_level_per_eV_per_atom": 0.33, "unenhanced_sommerfeld_coefficient_mJ_per_K2_per_mol_of_atoms": 0.79, "density_g_per_cm3": 8.64, "volume_Å3_per_atom": 21.6, "magnetic_order": "none", "formation_energy_with_spin_orbit_eV_per_atom": 0.053, "band_gap_with_spin_orbit_eV": 0.0, "states_at_fermi_level_with_spin_orbit_per_eV_per_atom": 0.33, "dimensions_of_bonding": 3, "is_polar": true, "nearest_neighbours_Å": {"Ag–In": 2.85, "Ag–Sn": 2.85}, "neighbours": {"Ag1": "3 In (1 at 2.85 and 2 at 3.02 Å), 2 Ag at 2.85 Å and 4 Sn at 2.98 Å", "Ag2": "3 Sn (1 at 2.85 and 2 at 3.02 Å), 2 Ag at 2.85 Å and 4 In at 2.98 Å", "In": "7 Ag (1 at 2.85, 4 at 2.98 and 2 at 3.02 Å)", "Sn": "7 Ag (1 at 2.85, 4 at 2.98 and 2 at 3.02 Å)"}, "shortest_distances_of_other_pairs_Å": {"In–In": 3.6, "Sn–Sn": 3.6, "In–Sn": 3.61}, "lowest_mixture_of_other_formulas": [{"formula": "Ag3In", "space_group": "Pmmn", "share_of_atoms": 0.6, "formation_energy_eV_per_atom": -0.054, "structure_is_by_analogy": true}, {"formula": "Sn", "share_of_atoms": 0.25}, {"formula": "AgIn2", "space_group": "Fm-3m", "share_of_atoms": 0.15, "formation_energy_eV_per_atom": -0.066, "structure_is_by_analogy": true}], "energy_above_that_mixture_meV_per_atom": 94}, "structure": {"cell": {"a": 4.544, "b": 3.604, "c": 10.55}, "sites": [["Ag", "2a", 0, 0, 0], ["Ag", "2b", 0.5, 0, 0.1637], ["In", "2a", 0, 0, 0.7299], ["Sn", "2b", 0.5, 0, 0.4335]], "relaxed_in": "r²SCAN", "before_relaxation": {"source": "a calculated one from the Alexandria database", "space_group": "Amm2", "cell": {"a": 4.575, "b": 3.586, "c": 10.796}, "sites": [["Ag", "2a", 0, 0, 0], ["Ag", "2b", 0.5, 0, 0.162], ["In", "2a", 0, 0, 0.7323], ["Sn", "2b", 0.5, 0, 0.4296]]}}, "notes_on_the_results": {"notes": ["The AgIn₂ in the mixture lies 19 meV per atom below a measured form, which is in space group I4/mcm (COD 1509415).", "No lower state came from starting with parallel or opposed spins."]}, "run_times": {"relaxation_and_ground_state": ["The learned potential PET-MAD, first guess at the structure, which DFT may not use (4 atoms): 10 s on 4 vCPUs (Intel Xeon).", "r²SCAN single point, 10 runs: from 9 s (4 atoms, 420 k-points, light settings) to 42 s (8 atoms, 210 k-points, spin-polarised, light settings) on 4 vCPUs (Intel Xeon), summing to 4.2 min.", "r²SCAN relaxation (4 atoms, 480 k-points, 6 steps): 24 s on 4 vCPUs (Intel Xeon).", "r²SCAN relaxation (4 atoms, 2,700 k-points, 6 steps): 81 s on 16 vCPUs (Intel Xeon).", "r²SCAN single point with band energies (4 atoms, 540 k-points, bands at 406 k-points): 39 s on 4 vCPUs (Intel Xeon).", "r²SCAN single point with density of states (4 atoms, 1,944 k-points): 41 s on 4 vCPUs (Intel Xeon).", "r²SCAN+SOC single point with density of states (4 atoms, 1,944 k-points): 18 s on 16 vCPUs (AMD EPYC).", "Together these used 51 vCPU-minutes."]}}